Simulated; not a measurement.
{"formula": "ZnInGaO4", "space_group": "R3m", "property": "a dopant's or impurity's charge states, levels and formation energy", "of": {"defect": "Y on In's site"}, "series": ["Guests on In's site in ZnInGaO4 (R3m)", "Y on In's site in different crystals"], "results": {"r²SCAN": {"method": {"name": "r²SCAN supercell at one k-point, searched from several starting structures in PBEsol, corrected for its size, and set against HSE06's band edges", "program": "VASP 6.6.1 for the supercells and the alignment of the band edges, and our DFT code for the host's permittivities, gap in HSE06 and competing phases, with our own scripts for the search, the relaxations and the size correction", "known_error": "As it's run here, against 16 measured levels of s and p elements on a site (12 in Si or Ge), this method was 0.09 eV off on average, or 7% of the gap (34% at worst), where guessing mid-gap is 31% off. That passed our mark. It gave no value for 2 more. The tests of the method as it's run here weren't blind: the calculation, and our rules for which values count, were refined after results on those cases had been seen, though nothing was fitted to them. Formation energies were checked only for 8 interstitial 3d metals in Si, and were 0.43 eV (16%) from measured ones on average, and mostly too low.", "formation_energies": "They are VASP's, all raised by 0.04 eV, which is our DFT code's difference from it on single points at a charge of 0, each with its own elements. That is because VASP's PAW files here are lighter."}, "values": {"host_band_gap_in_HSE06_eV": 3.03, "stable_charges": [0], "further_charges_may_be_stable": true, "transition_levels": [], "formation_energy_with_fermi_level_at_valence_band_top_eV": {"0": 0.51}, "formation_energy_with_fermi_level_in_mid_gap_eV": 0.51, "growth_for_these_energies": {"favours_the_defect": "most", "chemical_potentials_from_elements_at_0_K_eV": {"Y": -8.16, "In": -2.98}, "in_equilibrium_with": ["the phases into which the crystal would decompose, in its place", "solid ZnO from the Materials Project", "solid In₂O₃ from the Materials Project", "solid ZnGa₂O₄ from the Materials Project", "solid Y₃In₂Ga₃O₁₂ from the Materials Project"]}}, "bader_charges": {"method": "Bader's partition of r²SCAN's density in our DFT code, on VASP's structures and spins, in units of e. They are usually much smaller than formal charges.", "by_the_cell's_charge": {"0": {"guest": 2.25, "atom_that_it_replaces": 1.96, "nearest_neighbours": [{"element": "O", "count": 7, "mean_charge": -1.35, "in_the_perfect_crystal": -1.31}]}}}, "second_code": {"method": "Our DFT code repeated the stable states in r²SCAN as single points on VASP's structures and spins, with its own PAW files and its own energies of the elements. It then searched each for a lower electronic state, with the spin free and the atoms held. The structures, the band edges, any change in a larger supercell and any hydrogen-like estimate are taken from the first calculation, so those aren't checked. For a localised carrier only the closed shell at its structure was repeated, since its energy is taken from that.", "formation_energy_from_the_elements_in_mid_gap": {"VASP_eV": -4.71, "dft_eV": -4.67, "difference_as_percent": 0.9}, "search_by_charge": {"0": "It found no state more than 0.05 eV lower."}}}, "HSE06": {"method": {"name": "HSE06 supercell at one k-point, with the atoms relaxed from where r²SCAN left them after a search in PBEsol, and also from where the other hybrid did, and corrected for its size", "program": "Our DFT code, after the semilocal runs in VASP 6.6.1, with our own scripts for the search, the relaxations and the size correction", "known_error": "As it's run here, against 18 measured levels of s and p elements on a site (13 in Si or Ge), this method was 0.08 eV off on average, or 9% of the gap (36% at worst), and mostly too high, where guessing mid-gap is 32% off. That passed our mark. The tests of the method as it's run here weren't blind: the calculation, and our rules for which values count, were refined after results on those cases had been seen, though nothing was fitted to them."}, "values": {"stable_charges": null, "transition_levels": null}}, "DD-RSH-CAM": {"method": {"name": "DD-RSH-CAM supercell at one k-point, with the atoms relaxed from where r²SCAN left them after a search in PBEsol, and corrected for its size", "program": "Our DFT code, after the semilocal runs in VASP 6.6.1, with our own scripts for the search, the relaxations and the size correction", "known_error": "As it's run here, against 16 measured levels of s and p elements on a site (13 in Si or Ge), this method was 0.10 eV off on average, or 10% of the gap (42% at worst), and mostly too high, where guessing mid-gap is 31% off. That passed our mark. It gave no value for 2 more. The tests of the method as it's run here weren't blind: the calculation, and our rules for which values count, were refined after results on those cases had been seen, though nothing was fitted to them."}, "values": {"host_band_gap_eV": 4.49, "stable_charges": [1, 0], "further_charges_may_be_stable": true, "transition_levels": [{"charges": "+1/0", "above_valence_band_eV": 1.12, "below_conduction_band_eV": 3.36}], "capture_of_a_carrier": {"charge_before": 1, "captures": "electron", "zero_phonon_line_eV": 3.36, "relaxation_energy_eV": 1.35, "mean_phonon_energy_meV": 40, "huang_rhys_factor": 34.0, "classical_barrier_to_nonradiative_capture_eV": 0.76, "emission_peak_if_radiative_eV": 2.02, "emission_width_at_300_K_eV": 0.68}}}}, "agreement": "The functionals r²SCAN and DD-RSH-CAM disagree on whether this defect can turn positive (a donor level): in r²SCAN it is stable at a charge of 0; in DD-RSH-CAM at +1 and 0. A level counts here however deep it is, and needn't dope the crystal. In r²SCAN a state at a disputed charge isn't counted, so that difference may not be real. Further charges may be stable in each. The defect has no settled list of charges in HSE06. No level has a value in two of them. Levels that aren't settled in HSE06 are left out of this comparison, and may differ more. These results aren't independent: the hybrids start from r²SCAN's structures and spins, or from each other's, and try no other charge, and r²SCAN takes HSE06's band edges.", "formation_energy_from_the_elements_in_mid_gap": {"about": "The guest comes from its element at 0 K, and any atom that it replaces returns to its own, so no compound limits their chemical potentials. The Fermi level is in the middle of HSE06's gap, and each method has its own lowest charge there. The elements have r²SCAN's structures and magnetic orders in each method, but for weak moments and moves worth under 0.05 eV, and any change that r²SCAN found in a larger supercell is added in each. Unless it's noted otherwise, the r²SCAN and rev-vdW-DF2 values are VASP's, shifted by our DFT code's difference from it on single points in r²SCAN. The HSE06 value comes from the same code and supercells as its levels, with no dispersion forces. The rev-vdW-DF2 value comes from single points in VASP on r²SCAN's structures and spins, at each charge within 0.5 eV of the lowest in r²SCAN. HSE06's and rev-vdW-DF2's formation energies haven't been checked against measurements.", "r²SCAN": {"program": "VASP, shifted towards our DFT code", "charge": 0, "energy_eV": -4.67}, "HSE06": {"no_value": "It isn't settled in this method."}, "rev-vdW-DF2": {"program": "VASP, shifted towards our DFT code", "charge": 0, "energy_eV": -4.67}, "agreement": {"on_the_sign": "they agree", "spread_eV": 0.0, "spread_as_percent_of_the_mean_size": 0}}, "explaining_quantities": {"about": "These are for the first supercell, and the charges that came out stable, except those whose energy is only an estimate. Each functional relaxes from the last one's structure, and stops once it's predicted to gain under 8 meV more (16 in r²SCAN, after its first step), so distances may be a few hundredths of an Å off its own minimum, or still the last one's. One k-point can split bonds that should be equal, by as much as 6% for a soft centre in a narrow gap, and so a splitting of that size doesn't show a real distortion. A guest's move off its site may be false too. Orbitals are Kohn–Sham ones at the supercell's one k-point, which misses the band edges, and count from that functional's own valence-band top with no correction for the cell's charge, so they aren't transition levels. The nearest atoms needn't all be bonded.", "host_band_edges_on_r²SCAN's_structure_with_the_mean_potentials_aligned": {"r²SCAN": {"valence_band_top_eV": 0.0, "conduction_band_bottom_eV": 1.76}, "HSE06": {"valence_band_top_eV": -0.96, "conduction_band_bottom_eV": 2.07}}, "host_static_permittivity_in_r²SCAN_principal_values": [9.4, 9.4, 13.0], "r²SCAN": {"moments_and_shares": "within VASP's atomic spheres", "nearest_atoms_of_the_replaced_atom_Å": {"O": [2.18, 2.19, 2.19, 2.19, 2.19, 2.19]}, "by_charge": {"+1": {"is_settled": false, "nearest_atoms_Å": {"O": [2.25, 2.26, 2.27, 2.28, 2.29, 2.29, 2.64]}, "guest_off_its_site_Å": 0.18, "largest_move_of_a_host_atom_Å": 0.23, "percent_of_the_trapped_carrier_on_the_guest": 0}, "0": {"nearest_atoms_Å": {"O": [2.26, 2.26, 2.26, 2.3, 2.3, 2.3, 2.69]}, "guest_off_its_site_Å": 0.16, "largest_move_of_a_host_atom_Å": 0.19, "the_cell's_moment_μB": 0, "highest_filled_orbital": {"eV": -0.12, "percent_on_the_guest": 0}, "lowest_empty_orbital": {"eV": 2.84, "percent_on_the_guest": 1}}}}, "HSE06": {"moments_and_shares": "Hirshfeld's and Voronoi's, in our DFT code", "nearest_atoms_of_the_replaced_atom_Å": {"O": [2.18, 2.18, 2.18, 2.18, 2.19, 2.19]}, "by_charge": {"0": {"is_settled": false, "nearest_atoms_Å": {"O": [2.24, 2.24, 2.24, 2.28, 2.28, 2.29, 2.69]}, "guest_off_its_site_Å": 0.14, "largest_move_of_a_host_atom_Å": 0.2, "the_cell's_moment_μB": 0, "highest_filled_orbital": {"eV": -0.12, "percent_on_the_guest": 0}, "lowest_empty_orbital": {"eV": 4.16, "percent_on_the_guest": 0}}}}, "DD-RSH-CAM": {"moments_and_shares": "Hirshfeld's and Voronoi's, in our DFT code", "nearest_atoms_of_the_replaced_atom_Å": {"O": [2.18, 2.18, 2.18, 2.18, 2.19, 2.19]}, "by_charge": {"+2": {"is_settled": false, "nearest_atoms_Å": {"O": [2.15, 2.15, 2.25, 2.27, 2.27, 2.33, 2.45]}, "guest_off_its_site_Å": 0.38, "largest_move_of_a_host_atom_Å": 1.03, "the_cell's_moment_μB": 0, "highest_filled_orbital": {"eV": 0.13, "percent_on_the_guest": 0}, "lowest_empty_orbital": {"eV": 5.34, "percent_on_the_guest": 1}}, "+1": {"nearest_atoms_Å": {"O": [2.24, 2.25, 2.27, 2.27, 2.28, 2.29, 2.69]}, "guest_off_its_site_Å": 0.12, "largest_move_of_a_host_atom_Å": 0.26, "the_cell's_moment_μB": 1, "moment_on_the_guest_μB": 0.0, "highest_filled_orbital": {"eV": -0.03, "percent_on_the_guest": 0}, "lowest_empty_orbital": {"eV": 3.5, "percent_on_the_guest": 0}}, "0": {"nearest_atoms_Å": {"O": [2.24, 2.24, 2.24, 2.28, 2.28, 2.29, 2.7]}, "guest_off_its_site_Å": 0.13, "largest_move_of_a_host_atom_Å": 0.19, "the_cell's_moment_μB": 0, "highest_filled_orbital": {"eV": -0.06, "percent_on_the_guest": 0}, "lowest_empty_orbital": {"eV": 5.64, "percent_on_the_guest": 0}}}}}, "structure": {"host": {"relaxed_in": "r²SCAN", "relaxed_by": "our DFT code", "cell": {"a": 3.311, "c": 25.765}, "sites": [["Zn", "3a", 0, 0, 0], ["In", "3a", 0, 0, 0.2157], ["Ga", "3a", 0, 0, 0.4317], ["O", "3a", 0, 0, 0.0977], ["O", "3a", 0, 0, 0.3553], ["O", "3a", 0, 0, 0.5074], ["O", "3a", 0, 0, 0.9235]], "starting_structure": "a calculated one from the Materials Project"}, "defect_in_r²SCAN": {"supercell_vectors_Å": [[-4.966, -8.601, 0.0], [4.966, -8.601, 0.0], [-1.655, -4.779, 8.588]], "the_16_nearest_atoms_from_the_guest_by_charge_Å": {"+1, not settled": [["O", 1.77, -1.03, -0.92], ["O", -1.81, -1.03, -0.88], ["O", -0.05, 2.06, -0.95], ["O", 1.66, 0.98, 1.22], ["O", -1.67, 0.97, 1.23], ["O", 0.0, -1.93, 1.23], ["O", -0.01, -0.01, -2.64], ["In", 1.66, 2.89, 0.17], ["In", 3.33, 0.0, 0.2], ["In", -1.66, -2.89, 0.22], ["In", -3.33, 0.01, 0.24], ["In", 1.66, -2.89, 0.2], ["In", -1.67, 2.89, 0.25], ["Ga", 0.03, 1.91, -2.86], ["Ga", -1.68, -0.98, -2.83], ["Ga", 1.68, -0.97, -2.84]], "0": [["O", 1.78, -1.03, -0.93], ["O", -1.78, -1.02, -0.94], ["O", -0.01, 2.06, -0.94], ["O", -1.69, 0.98, 1.21], ["O", -0.01, -1.95, 1.23], ["O", 1.68, 0.98, 1.23], ["O", 0.0, 0.0, -2.69], ["In", -1.67, -2.88, 0.17], ["In", 3.33, 0.0, 0.19], ["In", 1.67, -2.88, 0.19], ["In", 1.66, 2.89, 0.17], ["In", -3.34, 0.0, 0.19], ["In", -1.67, 2.9, 0.19], ["Ga", 1.68, -0.97, -2.86], ["Ga", -1.68, -0.97, -2.87], ["Ga", 0.0, 1.94, -2.87]]}}}, "notes": {"on all the methods": ["Charges from +2 to −2 were calculated, in a supercell of 63 atoms whose images lie 9.9 Å apart. There, at one mean-value k-point, away from Γ, VASP relaxed 29 defect structures with PBEsol, and then, with r²SCAN, the best at each charge that the defect held. A relaxation stops, often at its first step in the second functional, once it is predicted to gain under 4 meV more in the first or 8 meV in the second (16 after its first step), and that gain is counted. One that runs out of steps may have up to 50 meV left. The size correction (after Kumagai and Oba) uses a static permittivity of 9.4 to 13.0 by axis. Of the structures in PBEsol, 4 began from random distortions, at a charge of 0. Where PBEsol left other forms near the best there, the lowest few were relaxed in r²SCAN too. That stage found no clearly lower state that is counted.", "An electron that might trap itself beside it wasn't sought.", "Every value leaves out spin–orbit coupling, which in r²SCAN narrows the host's gap by 0.02 eV (1%).", "The host was relaxed with its symmetry kept. On a coarser k-mesh that both codes took, VASP's gap with the supercell's PAW files differs from our DFT code's in HSE06 by −0.051 eV (−1.7%), and in DD-RSH-CAM by −0.065 eV (−1.5%). The conduction-band bottom is set by our DFT code's gap, so depths below it from VASP's cells would change by as much against VASP's own.", "DD-RSH-CAM's share of exact exchange comes from the electronic permittivity in r²SCAN, and wasn't made self-consistent. Fitted to the screening in the random-phase approximation on r²SCAN's bands, its inverse range is 1.45 Å⁻¹.", "The search can still miss a lower structure. In 91 settled defects of a random sample, twelve further random starting structures at each charge that they held lowered the least energy at some Fermi level by over 0.1 eV in 11, in r²SCAN's first supercell. The median of those falls was 0.4 eV (17% of the gap), and the largest 1.9 eV. Counting unstable charges too, 27 of 424 states fell by over 0.1 eV. This record's values include no such further random structures.", "To scale any error here, 0.1 eV is 3.3% of this crystal's gap in HSE06. The tests and other runs of ours that the methods' notes cite mostly used earlier builds of the programs."], "on r²SCAN": ["Aligned by the mean electrostatic potential, HSE06's valence-band top lies 0.96 eV below r²SCAN's, and its conduction-band bottom 0.32 eV above r²SCAN's, whose gap is 1.76 eV with the supercell's settings. Unless it is said below, a deep level stays put while those edges move, so its depth changes by that edge's shift.", "With r²SCAN, VASP also ran the states that are stable or nearly so in a larger supercell, of 175 atoms whose images lie 12.8 Å apart, but at a charge of +1, a carrier that was held in the first cell didn't stay localised there by our test, which can be too strict. So they all keep the first cell's energies, of which that state's is less sure than usual. In the larger cell the trapped hole spread out. So it isn't settled that the hole traps itself, and its trapped structure may come from the first cell's small size.", "At a charge of 0, it has 7 O at 2.26 to 2.69 Å, where In had 6 O at 2.19 Å. At a charge of +1 the defect has the localised hole. 28% of its orbital is on one Zn, with 50% in all on four O nearby. The Zn's 4 bonds to O, of 1.97 to 2.01 Å, shorten by 0.02 Å.", "These energies put the crystal 22 meV per atom above its competing phases of other formulas, which is within the functional's error, so it is taken as level with them, which narrows the chemical potentials' range or fixes them.", "The following capture's numbers are only for information, and aren't settled, since the energy of one of its two charges isn't. At a charge of +1 the defect can capture an electron from the conduction-band bottom, which frees 2.68 eV. The atoms then move, by 2.0 amu^½ Å in mass-weighted distance, and give 0.68 eV to phonons, so the emission peaks at 2.00 eV. Of that relaxation, 0.28 eV is the correction for the cell's size, mostly for the ions' polarisation beyond it. The motion and its forces are only those within the cell. By the forces that set off that motion, the phonons' mean energy is 57 meV, and so the Huang–Rhys factor is 12. That makes the band 0.46 eV wide at half its height in the cold, and 0.52 eV at 300 K. The two states' parabolas cross 1.5 eV up, which is the classical barrier to capture without light. Any error in HSE06's gap passes into these energies.", "At a charge of +1 the hole was trapped only in the first supercell, so it may be shallow, and that charge's energy and levels aren't settled. Whether a charge more positive than 0 is stable isn't known, since that turns on an energy that this method can't give.", "These numbers aren't settled, and are only for information. With the Fermi level at the valence-band top, the formation energy came out at 1.15 eV at a charge of +2 and 0.17 eV at +1. A localised carrier's energy is from an orbital of the distorted cell without it, and moves with its band edge from r²SCAN to HSE06. Counted from the valence-band top, the runs put the level (+1/0) at 0.35 eV.", "O₂ is taken as no richer than at 1000 K and 1 bar, and all else is at 0 K.", "HSE06 often makes so wide a gap too narrow, by a few tenths of an eV or, in the widest, by over 2 eV, so levels may lie further from one edge or both than is given, and one just inside the true gap may be missed. The edges' error also passes into the formation energies of charged states, and of those with a shallow or localised carrier.", "The chemical potentials rest on energies at 0 K in r²SCAN, by our DFT code, of the elements, the host and any competing phases, each relaxed within its symmetry and searched for lower magnetic states in small cells. Those phases were picked from lists of known and predicted crystals by earlier calculations and learned potentials' estimates, so one may have been missed. Unmeasured cells that seem to be only the host with a little of the guest weren't counted.", "The formation energy depends only on the difference between the two chemical potentials, and other pairs may give the same.", "The potentials depend on a compound of which our lists have no measured structure. If it isn't really so stable, the defect would usually cost less.", "Only the nearest neighbours are listed, so longer bonds may be left out."], "on HSE06": ["Our DFT code then relaxed the perfect cell and four of the defect's structures in HSE06, on the same lattice. The perfect cell's atoms moved by up to 0.01 Å, which gained 0.02 eV, and the defect's structures were given the same moves beforehand. The valence-band top and the gap of 3.06 eV are HSE06's by our DFT code for the crystal's own cell, whose atoms were relaxed likewise, but on a k-mesh and with its symmetry kept. That widened the gap by 0.03 eV.", "At each structure's end our DFT code searched for a lower electronic state, with the net spin free. The atoms were held in that search, so it can miss a state that is lower only once they have moved. For the states that count it found none more than 0.03 eV lower.", "At a charge of +1 the defect was also relaxed from the structure and spin that it has in DD-RSH-CAM, which gave no clearly lower state that it holds tightly.", "With r²SCAN, VASP also ran the states that are stable or nearly so in a larger supercell, of 175 atoms whose images lie 12.8 Å apart, but at a charge of +1, a carrier that was held in the first cell didn't stay localised there by our test, which can be too strict. So they all keep the first cell's energies, of which that state's is less sure than usual.", "Its levels in HSE06 aren't settled, since the study in r²SCAN, with self-interaction taken out, traps a hole on it, and the hybrid binds it less than that study does, and by under 0.6 eV if at all, starting from a structure from that study.", "Counting from the valence-band top, the study from r²SCAN's energies, in HSE06's gap of 3.03 eV on r²SCAN's structure, has (+1/0) at 0.35 eV. That study's energy at a charge of +1 isn't plain r²SCAN's, whose self-interaction tends to spread a carrier. The trapped hole's energy is taken from its orbital, as calculated in the same structure without that carrier. Not all of that study's levels are settled.", "These further numbers aren't settled. By HSE06's own states, at +2, +1 and 0, (+1/0) lies 0.08 eV above the valence-band top. The energy of so spread a hole depends on the cell. At its one k-point, the perfect crystal's highest filled level lies 0.13 eV below the valence-band top, and the hole gains up to 0.18 eV by exchange with itself."], "on DD-RSH-CAM": ["Our DFT code then relaxed the perfect cell and three of the defect's structures in DD-RSH-CAM, on the same lattice. The perfect cell's atoms moved by up to 0.02 Å, which gained 0.06 eV, and the defect's structures were given the same moves beforehand. The valence-band top and the gap of 4.49 eV are DD-RSH-CAM's by our DFT code for the crystal's own cell, whose atoms were relaxed likewise, but on a k-mesh and with its symmetry kept. That widened the gap by 0.06 eV. DD-RSH-CAM's share of exact exchange falls from 100% at short range to 24% at long range, which is the inverse of the crystal's electronic permittivity, and is half way between at 0.3 Å.", "At a charge of +2, some of the holes are in a bond between the host's own O atoms. In DD-RSH-CAM the lowest such bond that we found in the perfect crystal, calculated likewise, has its own level (+2/0) 1.17 eV above the valence-band top. The defect's state in DD-RSH-CAM lies 0.23 eV higher than it would with such holes in such bonds far away (by that bond's energy in the first supercell), so they are taken as the host's, and that method counts no charge from +2 up. Whether a charge more positive than +1 is stable isn't known.", "At each structure's end our DFT code searched for a lower electronic state, with the net spin free. The atoms were held in that search, so it can miss a state that is lower only once they have moved. For the states that count it found none more than 0.03 eV lower.", "With r²SCAN, VASP also ran the states that are stable or nearly so in a larger supercell, of 175 atoms whose images lie 12.8 Å apart, but at a charge of +1, a carrier that was held in the first cell didn't stay localised there by our test, which can be too strict. So they all keep the first cell's energies, of which that state's is less sure than usual.", "As the Fermi level rises through the gap, the defect's charge seems to go from +2 to +1, then 0. (+2/+1) isn't settled, and came out 0.87 eV above the valence-band top and 3.62 eV below the conduction-band bottom. (+1/0) lies 1.12 eV above the valence-band top and 3.36 eV below the conduction-band bottom. No negative state was found to be stable in the gap.", "Counting from the valence-band top, the study from r²SCAN's energies, in HSE06's gap of 3.0 eV, has (+1/0) at 0.35 eV. That puts (+1/0) 2.68 eV below HSE06's conduction-band bottom. That study's energy at a charge of +1 isn't plain r²SCAN's, whose self-interaction tends to spread a carrier. The trapped hole's energy is taken from its orbital, as calculated in the same structure without that carrier. Not all of that study's levels are settled.", "At a charge of 0, it has 7 O at 2.24 to 2.70 Å, where In had 6 O at 2.18 Å. At a charge of +1, with one unpaired electron and 86% of the atoms' spin on one O, it has 7 O at 2.24 to 2.69 Å, where In had 6 O at 2.18 Å. At a charge of +2, it has 7 O at 2.15 to 2.45 Å, where In had 6 O at 2.18 Å, and lies 0.4 Å off the site, and 2 O atoms have moved 1.0 Å off their sites, and two O have formed a bond of 1.46 Å.", "The defect's own relaxation in DD-RSH-CAM gained 0.11 eV at +2, 0.52 eV at +1 and 0.02 eV at 0. With self-interaction taken out, the study in r²SCAN traps a hole 0.35 eV from the valence-band top, at a charge of +1. Methods can differ by half an eV or more on such a carrier, even on one structure.", "At a charge of +1 the defect can capture an electron from the conduction-band bottom, which frees 3.36 eV. The atoms then move, by 3.7 amu^½ Å in mass-weighted distance, and give 1.35 eV to phonons, so the emission peaks at 2.02 eV. Of that relaxation, 0.22 eV is the correction for the cell's size, mostly for the ions' polarisation beyond it. The motion and its forces are only those within the cell. By the forces that set off that motion, the phonons' mean energy is 40 meV, and so the Huang–Rhys factor is 34. That makes the band 0.54 eV wide at half its height in the cold, and 0.68 eV at 300 K. The two states' parabolas cross 0.76 eV up, which is the classical barrier to capture without light. Any error in DD-RSH-CAM's gap passes into these energies. Stiff modes rule the phonons' mean energy, so the Huang–Rhys factor is a lower bound. This hybrid's light, as it's calculated here, wasn't checked against measurement. In r²SCAN a carrier at a charge of +1 didn't stay localised in the larger supercell. The hybrid wasn't run there, so the first cell's small size may be what holds its own, and this capture's numbers are less sure.", "In the study in r²SCAN, the last hole at a charge of +1 is bound hardly more deeply, if at all, than one that traps itself in the perfect crystal, which gains perhaps 0.25 eV with its self-interaction avoided. So it may belong or pass to the host, and that charge may not be stable. In our tests on oxides of Zn, Cd or main-group metals, DD-RSH-CAM's gap was usually wider than the measured one, in nine of them by 0.7 eV on average. So this gap may be too wide, and levels may lie nearer one edge or both than is given.", "The search can miss holes that are trapped on separate anions, and the hybrid was given a further start for them only where its notes say so, on one choice of atoms. So a state with several holes may lie lower than any here, by some tenths of an eV or more, which would move or add levels on the valence band's side.", "This Y has no valence electron left to give once the defect's charge is 0, so at +2 the further holes are on the host's atoms.", "Only the nearest neighbours are listed, so longer bonds may be left out."]}, "run_times": ["HSE06 single point, with a search for lower states, in our DFT code (63 atoms): 171 s on 8 vCPUs (AMD EPYC).", "HSE06 relaxation, with a search for lower states, in our DFT code (63 atoms): 124 s on 8 vCPUs (AMD EPYC).", "HSE06 band edges of the host in our DFT code (7 atoms): 11 s on 16 vCPUs (AMD EPYC).", "HSE06 relaxation of the host's own cell in our DFT code (7 atoms): 36 s on 8 vCPUs (AMD EPYC).", "HSE06 band edges of the host in our DFT code (7 atoms): 19 s on 8 vCPUs (AMD EPYC).", "HSE06 relaxation, with a search for lower states, in our DFT code, 3 runs (63 atoms): 16 to 42 s each on one H200.", "HSE06 relaxation, with a search for lower states, in our DFT code (63 atoms): 16 s on one H100.", "DD-RSH-CAM single point, with a search for lower states, in our DFT code (63 atoms): 296 s on 8 vCPUs (AMD EPYC).", "DD-RSH-CAM relaxation, with a search for lower states, in our DFT code (63 atoms): 214 s on 8 vCPUs (AMD EPYC).", "DD-RSH-CAM band edges of the host in our DFT code (7 atoms): 19 s on 16 vCPUs (AMD EPYC).", "DD-RSH-CAM relaxation of the host's own cell in our DFT code (7 atoms): 60 s on 8 vCPUs (AMD EPYC).", "DD-RSH-CAM band edges of the host in our DFT code (7 atoms): 63 s on 8 vCPUs (Intel Xeon).", "DD-RSH-CAM relaxation, with a search for lower states, in our DFT code, 4 runs (63 atoms): 19 to 78 s each on one H200.", "DD-RSH-CAM single point, with a search for lower states, in our DFT code (63 atoms): 15 s on one H200.", "r²SCAN single point, with a search for lower states, in our DFT code, 3 runs (63 atoms): 27 to 33 s each on 8 vCPUs (AMD EPYC).", "r²SCAN single point of a reference in our DFT code, 2 runs (1 to 2 atoms): 4 to 11 s each on 8 vCPUs (AMD EPYC, Intel Xeon)."]}